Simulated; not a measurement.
{"formula": "CaCuAl3", "space_group": "Pnma", "property": "relaxed structure and formation energy", "method": {"name": "r²SCAN", "program": "dft", "known_error": "On alloys and other crystals with few anions or none in our tests, it missed measured formation enthalpies by 0.05 eV per atom and volumes by 1.5% on average. Its competing phases and elements may have used any of our builds. Put on one zero, their energies agreed within 0.13 meV per atom in nine of ten, but about one magnetic run in fifty ended in another state."}, "notes": ["A learned potential took the relaxation's first steps, and DFT finished it. No distortion of lower symmetry was looked for, except any that an order of spins or orbitals brings, so the crystal may be unstable against one.", "The hull is built from a list of measured and predicted phases of these elements, in the same method. Most of those were relaxed by a learned potential and then loosely by DFT, which in a few left the potential's cell as it was.", "In our tests the cohesive energies of 22 transition metals missed by 0.4 eV per atom on average, and a compound carries its elements' errors in proportion.", "The states at the Fermi level are averaged over about 0.1 eV.", "A label such as Al1 counts that element's sites, in the structure's order.", "The formation energy is relative to fcc Ca, fcc Cu and fcc Al."], "structure": {"cell": {"a": 8.18, "b": 4.053, "c": 11.082}, "sites": [["Ca", "4c", 0.1809, 0.25, 0.0014], ["Cu", "4c", 0.1159, 0.25, 0.3657], ["Al", "4c", 0.0593, 0.25, 0.5893], ["Al", "4c", 0.3548, 0.25, 0.7225], ["Al", "4c", 0.3927, 0.25, 0.2784]], "relaxed_in": "r²SCAN", "before_relaxation": {"source": "a calculated one from the Alexandria database", "space_group": "Pnma", "cell": {"a": 8.243, "b": 4.076, "c": 11.132}, "sites": [["Ca", "4c", 0.18, 0.25, 0.0015], ["Cu", "4c", 0.1161, 0.25, 0.3655], ["Al", "4c", 0.0609, 0.25, 0.5898], ["Al", "4c", 0.3544, 0.25, 0.7212], ["Al", "4c", 0.3929, 0.25, 0.2794]]}}, "values": {"formation_energy_eV_per_atom": -0.323, "energy_above_hull_meV_per_atom": 23, "cohesive_energy_eV_per_atom": 3.67, "band_gap_eV": 0.0, "states_at_fermi_level_per_eV_per_atom": 0.27, "unenhanced_sommerfeld_coefficient_mJ_per_K2_per_mol_of_atoms": 0.64, "density_g_per_cm3": 3.34, "volume_Å3_per_atom": 18.37, "magnetic_order": "none", "dimensions_of_bonding": 3, "is_polar": false, "nearest_neighbours_Å": {"Cu–Al": 2.43, "Ca–Cu": 3.02}, "neighbours": {"Ca": "2 Cu at 3.02 Å, 11 Al at 3.09 to 3.64 Å and 2 Ca at 3.59 Å", "Cu": "7 Al at 2.43 to 2.59 Å and 2 Ca at 3.02 Å", "Al1": "3 Cu (1 at 2.52 and 2 at 2.53 Å), 6 Al at 2.67 to 2.99 Å and 3 Ca (2 at 3.09 and 1 at 3.25 Å) [distorted cuboctahedron]", "Al2": "2 Cu at 2.59 Å, 6 Al at 2.67 to 2.93 Å and 4 Ca (2 at 3.19, 1 at 3.40 and 1 at 3.64 Å)", "Al3": "2 Cu at 2.43 and 2.46 Å (162° apart), 6 Al (2 at 2.89, 2 at 2.93 and 2 at 2.94 Å) and 4 Ca (2 at 3.25, 1 at 3.39 and 1 at 3.53 Å)"}, "lowest_mixture_of_other_formulas": [{"formula": "CaCu2Al5", "space_group": "Immm", "share_of_atoms": 0.4, "formation_energy_eV_per_atom": -0.323, "structure_is_from": "Alexandria"}, {"formula": "CaAl2", "space_group": "Fd-3m", "share_of_atoms": 0.3, "formation_energy_eV_per_atom": -0.363, "structure_is_from": "the Materials Project"}, {"formula": "CaCu2Al3", "space_group": "P6/mmm", "share_of_atoms": 0.3, "formation_energy_eV_per_atom": -0.358, "structure_is_from": "Alexandria"}], "energy_above_that_mixture_meV_per_atom": 23}, "notes_on_the_results": {"notes": ["Another structure of this formula, one built by analogy with a form of CaAuAl₃, in space group I4mm, lies 1 meV per atom below the crystal, which counts as a tie, and its volume is about 3% larger.", "No moments survive from a start with parallel spins.", "Its electrons could fill whole bands, but these overlap the next by at least 1.86 eV."]}, "run_times": {"relaxation_and_ground_state": ["The learned potential PET-MAD, first guess at the structure, which DFT may not use (20 atoms): 13 s on 4 vCPUs (AMD EPYC).", "r²SCAN single point, 2 runs (20 atoms): 25 s (108 k-points, light settings) and 42 s (36 k-points, spin-polarised) on 4 vCPUs (Intel Xeon).", "r²SCAN single point, 2 runs (20 atoms): 7 s (270 k-points) and 19 s (108 k-points, spin-polarised, light settings) on 16 vCPUs.", "r²SCAN relaxation (20 atoms, 120 k-points, 6 steps): 18 s on 16 vCPUs (Intel Xeon).", "r²SCAN single point with band energies (20 atoms, 120 k-points, bands at 138 k-points): 48 s on 16 vCPUs (Intel Xeon).", "Together these used 30 vCPU-minutes."]}}